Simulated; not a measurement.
{"formula": "Cu2CoO3", "space_group": "Pmmn", "property": "altermagnetism and spin splitting", "method": {"name": "r²SCAN+U (U = 2.3 eV on Co)", "program": "dft", "known_error": "Its classing of a given order agreed with a second analysis for all 137 antiferromagnets in our tests, so it is as sure as the calculated order and structure."}, "notes": ["The remaining notes are on the crystal's structure and ground state.", "r²SCAN binds monovalent Cu in oxides too weakly against divalent Cu and the metal, by about 0.1 eV for each Cu atom in our test against measurement. So it makes Cu₂O unstable against CuO and Cu, though the real one is stable.", "A non-collinear magnetic order, of which none was calculated, may be lower.", "r²SCAN+U can choose the wrong magnetic order, or give one to a crystal that really has none."], "caution": "The crystal's structure or ground state is in some doubt; see the notes after the results.", "values": {"is_altermagnet": false, "largest_spin_moment_within_a_sphere_μB": 2.56, "best_other_order_less_best_altermagnet_meV_per_magnetic_atom": -99}, "structure": {"origin_choice": 2, "cell": {"a": 3.939, "b": 9.548, "c": 3.236}, "sites": [["Cu", "4e", 0.25, 0.5845, 0.1773], ["Co", "2a", 0.25, 0.25, 0.3353], ["O", "2b", 0.25, 0.75, 0.5088], ["O", "4e", 0.25, 0.0922, 0.8829]], "relaxed_in": "r²SCAN+U (U = 2.3 eV on Co)", "starting_structure": "a measured one from the Crystallography Open Database"}, "ground_state": {"method": "r²SCAN+U", "program": "dft", "energy_above_hull_meV_per_atom": 43, "magnetic_order": "antiferromagnetic"}, "notes_on_the_results": {"notes": ["In the calculated order, spins are opposed in half of the Cu–Cu pairs at 2.79 Å and in half of the Co–Cu pairs at 2.98 Å. The real crystal's pattern can be another.", "It isn't an altermagnet, since a translation takes one spin's atoms to the other's, which makes the two spins' bands the same at every k-point. Of the orders that were searched, the best altermagnet lies 99 meV per Cu or Co atom higher. That compares the best order of each sort on the structure and k-points of the search's rougher runs, and so leaves out what each gains by relaxing.", "The remaining notes are on the crystal's structure and ground state.", "The crystal has moments on Cu, which has no U, and in our tests on such compounds the gap in r²SCAN+U was typically a third of HSE06's."]}}